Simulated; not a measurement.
{"material": "amorphous Si₉₂La₈ oxynitride with 65% N", "nominal_atomic_percent": {"La": 3.23, "N": 38.78, "O": 20.88, "Si": 37.11}, "how_its_cells_were_made": "The learned potential PET-MAD-S 1.6 cooled 6 melts of about 100 atoms (starting temperature 3500 to 4400 K) at 76 to 96 K/ps, with its pressure corrected to DFT's, to 45% of their starting temperature, and then to 300 K in a few ps. VASP, in r²SCAN+rVV10 without spin, then relaxed each glass's atoms and volume at 0 K. Springs kept the hot anions from pairing. So fast a quench leaves more disorder than a real glass has, and the composition may really crystallise or unmix.", "cell": "Number 4 of 6. One cell's values scatter about the glass's.", "atoms_in_the_cell": {"La": 3, "N": 39, "O": 20, "Si": 37}, "structure": {"method": "A learned potential's quench, last relaxed in r²SCAN+rVV10 by our DFT code.", "cubic_cell_side_angstrom": 10.547, "positions_angstrom": {"La": [[7.37, 7.98, 2.57], [5.81, 8.93, 6.06], [10.47, 9.38, 7.33]], "N": [[9.54, 6.12, 6.55], [8.53, 4.5, 4.35], [5.89, 1.56, 9.88], [9.94, 3.53, 2.23], [5.79, 10.44, 7.8], [4.26, 8.53, 10.14], [2.26, 3.82, 2.74], [3.84, 1.93, 8.06], [6.35, 10.37, 3.96], [5.8, 6.78, 4.04], [6.51, 7.79, 8.37], [9.37, 7.86, 8.8], [8.7, 3.54, 6.63], [4.5, 2.97, 0.65], [8.63, 5.97, 1.77], [2.42, 1.43, 9.84], [7.65, 3.75, 0.46], [4.43, 1.9, 3.17], [0.25, 2.41, 4.52], [1.49, 7.96, 10.43], [1.27, 7.53, 6.07], [5.88, 2.56, 6.63], [2.45, 4.77, 10.05], [5.23, 5.77, 9.29], [0.16, 5.51, 9.35], [2.78, 6.74, 8.48], [8.21, 1.6, 5.21], [1.25, 0.89, 6.96], [7.82, 9.94, 9.75], [6.72, 5.7, 6.51], [7.0, 7.29, 0.23], [2.27, 0.59, 4.22], [0.24, 10.43, 10.38], [4.21, 7.13, 6.23], [0.06, 2.8, 10.28], [0.34, 5.6, 3.88], [8.04, 5.51, 9.01], [0.81, 9.27, 2.53], [1.24, 1.42, 1.9]], "O": [[3.28, 2.7, 5.58], [8.1, 9.53, 5.85], [4.69, 7.66, 1.94], [4.75, 4.6, 5.13], [9.33, 8.9, 0.99], [9.73, 7.82, 4.35], [8.83, 10.03, 3.34], [2.55, 9.01, 7.85], [1.14, 6.0, 1.46], [2.96, 6.43, 3.4], [5.55, 10.12, 1.55], [3.07, 9.95, 1.69], [7.97, 1.41, 8.05], [6.68, 1.89, 1.99], [8.8, 1.31, 0.85], [3.87, 4.46, 7.53], [4.71, 4.86, 2.35], [4.37, 0.45, 5.74], [0.09, 10.2, 5.04], [1.41, 3.27, 8.02]], "Si": [[3.66, 1.44, 4.62], [3.61, 5.3, 8.88], [2.13, 1.79, 8.07], [1.01, 1.41, 0.2], [0.97, 3.99, 9.4], [9.42, 5.02, 2.96], [0.83, 2.79, 2.89], [4.48, 3.56, 6.34], [1.73, 5.49, 2.9], [0.99, 1.04, 5.31], [9.19, 2.93, 0.79], [9.51, 6.23, 8.36], [4.53, 6.37, 2.99], [1.38, 6.18, 10.4], [5.31, 6.06, 5.5], [5.75, 0.8, 2.73], [6.61, 6.02, 8.19], [0.08, 6.67, 5.27], [4.98, 1.14, 7.11], [0.47, 8.98, 0.83], [7.88, 0.05, 4.63], [1.92, 0.05, 2.65], [8.28, 5.06, 5.99], [10.2, 9.26, 3.78], [5.53, 7.41, 9.78], [6.27, 2.66, 0.61], [9.21, 2.98, 5.01], [6.85, 0.54, 8.9], [7.58, 2.28, 6.71], [7.85, 8.23, 9.4], [3.9, 3.4, 2.23], [4.34, 9.09, 1.22], [2.78, 8.24, 9.29], [7.86, 5.56, 0.3], [9.09, 10.4, 0.21], [2.72, 7.47, 6.89], [4.14, 1.94, 9.82]]}}, "density": {"method": "The volume that VASP's r²SCAN+rVV10 gave after the learned potential's quench.", "known_error": "It was 4% from the measured density (root mean square) in 45 oxide glasses and dense films.", "g_per_cm3": 3.29}, "thermal_conductivity": {"method": "Calculated by the harmonic theory of Allen and Feldman, in r²SCAN+rVV10 without spin, by our plane-wave PAW DFT code. That relaxed the cell's atoms again at its volume, to 0.003 eV/Å, and found its force constants by perturbation theory, at 500 eV and Γ. They were interpolated to 4×4×4 wavevectors, with the long-ranged forces of the Born charges. A mode's diffusivity sums its couplings to the others by the heat flux, and we gave that sum's delta function a Gaussian's standard deviation of 1.7 meV, which is four spacings of the lower half of the modes. The modes have Bose–Einstein statistics, and the structure is frozen at every temperature. Anharmonicity, the long free paths of sound waves, any electrons' heat and a film's interfaces are left out.", "known_error": "It usually reads low, and it failed its check on films. For about 55 bulk oxide glasses at room temperature, it gave a median 0.8 of the measured value, and 0.65 to 1.1 for eight in ten. About a quarter of those were measured as diffusivities, which we multiplied by our own heat capacities. For 19 oxide and nitride films the median was 0.8 too, but that range was 0.5 to 1.6, and it predicted the changes between one laboratory's films no better than assuming none. In–Zn and In–Ga–Zn oxides read 0.45 to 0.75, and no oxide of Hf or Zr could be checked. Other temperatures are nearly unchecked, and the cold values can be much lower still, as Si₃N₄'s was at 100 K.", "at_300_k_w_per_m_k": 1.14, "along_x_y_and_z_at_300_k_w_per_m_k": [1.2, 1.05, 1.19], "by_temperature_w_per_m_k": {"100 K": 0.416, "150 K": 0.674, "200 K": 0.876, "250 K": 1.03, "300 K": 1.14, "400 K": 1.3, "500 K": 1.4, "600 K": 1.46}}, "dielectric_response": {"method": "Perturbation theory in r²SCAN+rVV10 by our DFT code, on a shifted 2×2×2 mesh, with the ions' part from the harmonic modes at Γ. One soft mode can dominate that part in a cell.", "known_error": "These weren't themselves checked against measurements. In 356 oxide cells both constants were a median 2% above those of a method in VASP, whose static constant erred by about 25% against measured oxides. That one was 1.6 to 1.8 times too high for five of nine films with much La or Zr, and only 0.4 to 0.6 of the four highest measured constants, those of Nb₂O₅, SrTa₂O₆, LaLuO₃ and a bismuth borate.", "electronic_dielectric_constant": 3.67, "static_dielectric_constant": 8.35, "mean_born_charges_e": {"La": 4.02, "N": -2.37, "O": -1.99, "Si": 3.25}}, "run_times": ["r²SCAN+rVV10 relaxation, perturbation theory with a field and Allen–Feldman sums in our DFT code (99 atoms): 456 s on 16 vCPUs (AMD EPYC)."]}